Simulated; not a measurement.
{"formula": "Ac2Pd2Au", "space_group": "Cmmm", "property": "electric field gradients and quadrupole couplings", "method": {"name": "r²SCAN", "program": "our DFT code", "known_error": "These runs use's own PAW data, which differ from the ground state's."}, "notes": ["The gradients are for atoms at rest. Vzz is the tensor's principal value of largest size. A coupling is the size of eQVzz/h, for the isotope's tabulated quadrupole moment Q (Stone, IAEA, INDC(NDS)-0833, 2021).", "Spin–orbit coupling is left out, which can move the gradients at and beside Au. In our tests it moved some heavy elements' by next to nothing, and Bi's in Bi₂Se₃ by over half.", "We haven't compared a gradient at Ac with measurement, so the known error doesn't cover it."], "caution": "Some of these results are doubtful; see the notes after them.", "values": {"sites": {"Ac": {"Vzz_1e21_V_per_m2": 17.9, "asymmetry": 0.46}, "Pd": {"Vzz_1e21_V_per_m2": 13.1, "asymmetry": 0.93, "isotope": "105Pd", "quadrupole_coupling_size_MHz": 210, "highest_NQR_line_MHz": 56.1}, "Au": {"Vzz_1e21_V_per_m2": -29.0, "asymmetry": 0.06, "Vzz_axis": "along b (towards a neighbouring Pd)", "isotope": "197Au", "quadrupole_coupling_size_MHz": 384, "highest_NQR_line_MHz": 192}}}, "structure": {"cell": {"a": 4.252, "b": 15.07, "c": 4.06}, "sites": [["Ac", "4i", 0, 0.1278, 0], ["Pd", "4j", 0, 0.3104, 0.5], ["Au", "2c", 0.5, 0, 0.5]], "relaxed_in": "r²SCAN", "starting_structure": "a calculated one from the Alexandria database"}, "ground_state": {"method": "r²SCAN", "program": "our DFT code", "energy_above_hull_meV_per_atom": 2, "magnetic_order": "none"}, "notes_on_the_results": {"notes": ["By Löwdin's projections in our DFT code, Au's d orbitals hold 9.61 electrons, and dxy + dx²−y² − (dxz + dyz)/2 − dz² is +0.03, with z along the axis of Vzz. These counts move charge from anions to cations, so they compare only between sites with like neighbours, and to about 0.03 electron. A positive imbalance makes Vzz more positive, but uneven p orbitals, which aren't counted, often outweigh it.", "The gradient at Pd is what is left of large parts that cancel. In our repeats of gradients over 0.3 × 10²¹ V/m² that passed our other checks, our DFT code's and VASP's sizes differed by over a quarter at 3 of 36 sites of Pd.", "The gradient at Au is less sure than the known error says. Those of linear gold(I) were 11 to 38% too small, and those of square-planar gold(III) up to 1.9 mm/s off, most of all where the measured one is near zero.", "At Ac and Pd, a coarser mesh of k-points may change the gradient by up to a quarter, or by 0.04 × 10²¹ V/m² where it is small.", "Where the asymmetry is near 1, Vzz's sign and axis say little."]}, "run_times": {"this_property": ["Our DFT code, r²SCAN single point with electric field gradients (5 atoms, 2,940 k-points): 47 s on 4 vCPUs (Intel Xeon).", "Our DFT code, r²SCAN single point with electric field gradients on a coarser k-mesh as a check (5 atoms, 1,500 k-points): 74 s on 4 vCPUs (Intel Xeon).", "Our DFT code, r²SCAN single point (5 atoms, 672 k-points): 50 s on 4 vCPUs (Intel Xeon).", "Together these used 11 vCPU-minutes."]}}